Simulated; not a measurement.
{"formula": "MgIr6Al5", "space_group": "Immm", "property": "optical response and colour of a metal", "method": {"name": "r²SCAN", "program": "dft", "known_error": "In our tests on 21 metals, its reflectance near 633 nm missed the measured one by 4 percentage points in the median, but by 19 to 28 in copper, TiN and AuAl₂, and in an earlier test by 38 in VN."}, "notes": ["The spectrum is that of independent particles, without local fields or spin–orbit coupling. The free electrons' damping isn't calculated, but taken as 0.1 eV. The transitions between bands are smeared by 0.1 eV, and their lifetimes, which would smooth peaks and dips, are left out.", "A reflectance is a flat surface's at normal incidence, and the colour is that of its mirror reflection in daylight. They and ε are means over polarisations. The film is free-standing and has that mean ε, and the sunlight is AM1.5G. The sphere is far smaller than the wavelength, and a value for a range is a mean over photon energy.", "The lowest plasmon is taken as the first energy at which ε₁ rises through zero with an ε₂ under 2, or under 5 if that zero is sharp. The strongest peak of energy loss can lie far higher. Over 8 eV ε₁ often grazes zero, so the plasmon can be many eV wide, and another zero could have counted. Its energy hasn't been tested against measurement."], "structure": {"cell": {"a": 4.247, "b": 6.004, "c": 12.734}, "sites": [["Mg", "2a", 0, 0, 0], ["Ir", "4h", 0, 0.2431, 0.5], ["Ir", "8l", 0, 0.2535, 0.1693], ["Al", "2d", 0.5, 0, 0.5], ["Al", "4i", 0, 0, 0.3329], ["Al", "4j", 0.5, 0, 0.1641]], "relaxed_in": "r²SCAN", "starting_structure": "a calculated one from the Alexandria database"}, "values": {"unscreened_plasma_energy_of_free_electrons_eV": 5.33, "polarisation_of_plasmon_and_onset": "none, as they are those of the mean ε", "lowest_plasmon_eV": 19.91, "interband_onset_eV": null, "reflectance_percent": {"450 nm": 41, "550 nm": 44, "633 nm": 47, "650 nm": 48}, "permittivity_at_633_nm": {"ε1": 1.6, "ε2": 15}, "interband_ε2": {"0.5 eV": 16, "0.75 eV": 18, "1 eV": 16, "1.25 eV": 18, "1.5 eV": 18, "2 eV": 14, "3 eV": 12, "5 eV": 7.6}, "colour_CIELAB": {"L*": 73, "a*": 1, "b*": 4, "C*": 4}, "sunlight_absorbed_by_an_opaque_piece_percent": 47, "daylight_through_a_10_nm_film_percent": 32, "width_of_hyperbolic_range_eV": 0.0, "absorption_of_a_small_sphere_in_water_um2_per_um3": {"400 to 700 nm": 16, "700 to 1350 nm": 7.5}, "mean_interband_ε2_from_800_to_2500_nm": 17}, "ground_state": {"method": "r²SCAN", "program": "dft", "energy_above_hull_meV_per_atom": 0, "magnetic_order": "none"}, "notes_on_the_results": {"notes": ["The DFT code found the electrons' ground state again for the spectrum, with its own PAW datasets, at the structure that an earlier build had relaxed. The spectrum's ε₁ includes, at each photon energy, the part from the empty bands above those that are summed, and from the atoms' cores where their datasets allow that.", "The mean ε₁ first rises through zero at 1.32 eV, but with an ε₂ of 20 that is too damped to count as a plasmon. The lowest zero that is sharp, or has little loss, is the plasmon at 19.91 eV.", "Up to 8 eV, the mean ε₂ of the transitions between bands has local peaks of 19 at 1.4 eV and 8.8 at 7.2 eV. It is already over 1 at 0.3 eV, the lowest energy that is looked at, so no onset is given. A clear window, in which it stays under 1 just above the plasmon, is looked for only where the plasmon lies under 5 eV.", "The absorption of a small sphere of it in water has no strong, clear peak between 0.5 and 5 eV, but rises to 55 μm² per μm³ by 5 eV. The sphere's plasmon needs ε₁ near −3.5 and a small ε₂.", "From 1.27 eV to 1.49 eV, ε₁ is negative for one polarisation and positive for another. But to count as hyperbolic it has to be larger in size than ε₂ in both, and no such range is 0.05 eV wide. Within that stretch it comes nearest at 1.30 eV, where ε is −0.08 + 20i along a, 0.19 + 19i along b and −0.21 + 20i along c."]}, "run_times": {"this_property": ["r²SCAN single point with independent-particle optics (12 atoms, 432 k-points, 81 empty bands, k·p interpolation between the k-points): 2.4 min on 16 vCPUs (Intel Xeon)."]}}